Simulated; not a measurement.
{"formula": "YCuO2", "space_group": "P6_3/mmc", "property": "core-level binding energy in X-ray photoemission", "of": {"line": "Cu 2p3/2"}, "method": {"name": "HSE06 without the valence electrons' spin–orbit coupling, with a core electron taken out of one atom in a supercell of 72 atoms, and the valence electrons relaxed (ΔSCF)", "program": "dft", "known_error": "In our tests without moments, this calculation in HSE06 put 15 measured lines of elements past Ti too low by 0.4 to 2.8 eV, so only differences between one element's crystals should be set against measurements."}, "notes": ["The hole leaves the supercell charged. The DFT code adds 0.42 eV for its periodic images, with the electrons' permittivity of 4.2 to 4.9 that it gives in r²SCAN.", "Counted from the valence band's top, an energy tells as much of that top as of the atom's charge, and a spectrum that is counted from the Fermi level would lie higher.", "The energies are the calculation's own, with no measured line to set their scale. In the supercell, the DFT code's search for a lower state of the electrons was off. Satellites, vibrations and surfaces are left out.", "The remaining notes are on the crystal's structure and ground state.", "r²SCAN binds monovalent Cu in oxides too weakly against divalent Cu and the metal, by about 0.1 eV for each Cu atom in our test against measurement. So it makes Cu₂O unstable against CuO and Cu, though the real one is stable.", "r²SCAN puts Cu's and Ag's filled d levels too high, so such a compound's gap is typically 0.8 to 1.5 eV too narrow, and can close."], "structure": {"cell": {"a": 3.533, "c": 11.329}, "sites": [["Y", "2a", 0, 0, 0], ["Cu", "2c", "1/3", "2/3", 0.25], ["O", "4f", "1/3", "2/3", 0.0904]], "relaxed_in": "r²SCAN", "starting_structure": "a calculated one from the Materials Project"}, "values": {"binding_energy_from_the_valence_band_top_eV": 929.33, "counted_from": "the valence band's top"}, "ground_state": {"method": "r²SCAN", "program": "dft", "energy_above_hull_meV_per_atom": 20, "magnetic_order": "none"}, "notes_on_the_results": {"notes": ["The same calculation in plain r²SCAN gives 935.26 eV. Part of that difference is the core's own, and alike in all of the element's crystals."]}, "run_times": {"this_property": ["HSE06 single point (8 atoms, 72 k-points): 11 s on 16 vCPUs (AMD EPYC).", "r²SCAN DFPT permittivity and Born charges with their ground state (8 atoms, 192 k-points, 256-point k-mesh for the field's response in a reduced basis): 4.2 min on 4 vCPUs (Intel Xeon).", "pydefect, image-charge correction: 2 s on 4 vCPUs (AMD EPYC).", "HSE06 ΔSCF core-level binding energy from a ground state and a spin-polarised core-hole run (72 atoms, 2×2×2 k-mesh): 19 min on 32 vCPUs (AMD EPYC).", "r²SCAN single point (8 atoms, 72 k-points): 6 s on 4 vCPUs (Intel Xeon).", "r²SCAN ΔSCF core-level binding energy from a ground state and a spin-polarised core-hole run (72 atoms, 2×2×2 k-mesh): 73 s on 16 vCPUs (Intel Xeon).", "Together these used 11 vCPU-hours."]}}